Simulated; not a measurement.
{"series": "Single H atoms in oxygen vacancies in amorphous In₂O₃", "what_changes": "the site, named by the metals about the O that was taken out", "about": "These values are gathered from the members' own records, and the series may have further members that aren't given here. A pair of members is compared in the methods that have both. The methods disagree on it if two put it in opposite orders, each by more than any stated margin, and it's otherwise too close to tell if one is within that margin. Signs are counted likewise. A percentage is null where the mean size is within the margin. Agreement between methods doesn't show that they're right.", "quantities": [{"quantity": "the level (+1/−1) from the conduction edge, in eV", "methods_and_checks": ["Plane-wave PAW DFT, in periodic amorphous cells of about 72 metal atoms that a learned potential quenched and r²SCAN relaxed. r²SCAN found the structures, and the hybrids are single points there. DD-PBE0 has 1/ε∞ of exact exchange, and HISS is a double range-separated hybrid. \"HSE06, relaxed\" is no single point, but has each structure converged again in HSE06. At each charge DFT relaxed starting structures about the site, and for a full shell that stayed there a learned potential proposed more. The lowest form at the site was taken, which needn't be the lowest in the cell. Where hops were searched, it then settled, step by step, into any lower minimum that it reaches with its electrons kept, either over less than 0.2 eV or, if that minimum is no hop away, by a way no higher than its lowest hop. Values are for the settled form unless they say otherwise. Only forms with the H on metal were searched, and a hydroxyl beside trapped electrons may lie lower. Further electrons count as the defect's if a metal within 4.2 Å of the H has a good share of them, so their trap may be a new bond beside it. Some starts at −1 moved metals or an O by 1 to 3 Å to make room for one, and how fast such a form arises is unknown. The learned potential followed up only the first round of those starts, and only where that gave a new or lower form. A formation energy has the Fermi level at the conduction edge, counts O from ½O₂ and H from ½H₂ at rest, and has Kumagai and Oba's correction for a charge's images. A level (q/q′) is the Fermi level at which those charges tie. Levels are counted from the same method's conduction edge in the perfect cell, with its atoms at rest, so a negative one is in the gap and a positive one in the band. A site that has no such form, as one that traps nothing, has no value. From each method's conduction edge, 29 levels lay on average 0.57 eV higher in r²SCAN than in the RPA with G₀W₀'s edge, and 0.40 higher in HSE06 (19 and 14% of G₀W₀'s gap). DD-PBE0's and HISS's differed from the RPA's by 2 and 5% of it (root mean squares), though their gaps are 17% wider. In a larger sample r²SCAN's offset from the RPA was about 60% greater in Ga₂O₃ than in In-rich films, and HSE06's 35% (from seven and eight levels), so both probably understate a fall in levels with Ga. Shallow forms may ionise in a larger cell, and are commonest in films with little Ga. We found no measured thermodynamic level or formation energy of this defect in an amorphous film, so those and their trends with composition are unchecked. In crystalline ZnO, r²SCAN makes H on an O site a shallow donor, as is observed. Five of hydrogen's harmonic wavenumbers in crystalline ZnO and In₂O₃ were 5.3% from measured ones in r²SCAN (root mean square, with the stretches' anharmonicity taken out), which just misses our bar of 5%. This defect's two were 8% low and 5% high. HSE06's gap of amorphous InGaZnO₄ is 21% under measured ones, and DD-PBE0's and HISS's are 8 to 9% over."], "members": [{"member": "cell 1, site 115 (In3)", "note": "Its trapped form is shallow in r²SCAN.", "DD-PBE0": 0.77, "HISS": 0.77}, {"member": "cell 1, site 159 (In3)", "note": "Its trapped form is shallow in r²SCAN.", "r²SCAN": 1.1, "HSE06": 0.94, "DD-PBE0": 0.66, "HISS": 0.62, "HSE06, relaxed": 0.89}, {"member": "cell 1, site 163 (In4)", "note": "Its trapped form is shallow in r²SCAN.", "r²SCAN": 1.42, "HSE06": 1.25, "DD-PBE0": 0.97, "HSE06, relaxed": 1.19}, {"member": "cell 2, site 110 (In3)", "note": "Its trapped form is shallow in r²SCAN.", "r²SCAN": 1.29, "HSE06": 1.08, "DD-PBE0": 0.81, "HISS": 0.72, "HSE06, relaxed": 1.06}, {"member": "cell 2, site 152 (In4)", "note": "Its trapped form is shallow in r²SCAN.", "r²SCAN": 1.22, "HSE06": 1.11, "DD-PBE0": 0.84, "HISS": 0.83, "HSE06, relaxed": 1.06}, {"member": "cell 2, site 78 (In3)", "note": "Its trapped form is shallow in r²SCAN.", "r²SCAN": 1.21, "HSE06": 1.15, "HISS": 0.99, "HSE06, relaxed": 1.07}, {"member": "cell 3, site 100 (In3)", "note": "Its trapped form is shallow in r²SCAN.", "r²SCAN": 1.22, "HSE06": 1.08, "DD-PBE0": 0.82}, {"member": "cell 3, site 153 (In4)", "note": "Its trapped form is shallow in r²SCAN.", "r²SCAN": 1.31, "HSE06": 1.32, "DD-PBE0": 1.04, "HISS": 1.19, "HSE06, relaxed": 1.24}, {"member": "cell 3, site 165 (In3)", "note": "Its trapped form is shallow in r²SCAN.", "r²SCAN": 1.31, "HSE06": 1.19, "DD-PBE0": 0.92, "HISS": 0.91, "HSE06, relaxed": 1.15}, {"member": "cell 4, site 116 (In4)", "note": "It traps nothing in r²SCAN."}, {"member": "cell 4, site 143 (In3)", "r²SCAN": 1.69, "HSE06": 1.58, "DD-PBE0": 1.3, "HISS": 1.29, "HSE06, relaxed": 1.54}, {"member": "cell 4, site 148 (In4)", "note": "Its trapped form is shallow in r²SCAN.", "r²SCAN": 1.32, "HSE06": 1.26, "DD-PBE0": 0.99, "HISS": 1.07, "HSE06, relaxed": 1.17}, {"member": "cell 5, site 125 (In4)", "note": "Its trapped form is shallow in r²SCAN.", "r²SCAN": 1.17, "HSE06": 1.07, "DD-PBE0": 0.8, "HISS": 0.81, "HSE06, relaxed": 1.0}, {"member": "cell 5, site 153 (In4)", "r²SCAN": 1.64, "HSE06": 1.32, "HSE06, relaxed": 1.27}, {"member": "cell 5, site 174 (In3)", "note": "Its trapped form is shallow in r²SCAN.", "r²SCAN": 1.45, "HSE06": 1.29, "DD-PBE0": 1.02, "HISS": 0.97, "HSE06, relaxed": 1.24}, {"member": "cell 6, site 162 (In4)", "note": "Its trapped form is shallow in r²SCAN.", "r²SCAN": 1.03, "HSE06": 0.77, "DD-PBE0": 0.5, "HISS": 0.32}, {"member": "cell 6, site 176 (In4)", "note": "It traps nothing in r²SCAN."}, {"member": "cell 6, site 78 (In4)", "note": "Its trapped form is shallow in r²SCAN.", "r²SCAN": 1.68, "HSE06": 1.57, "DD-PBE0": 1.3, "HISS": 1.33, "HSE06, relaxed": 1.53}, {"member": "cell 7, site 129 (In4)", "note": "It traps nothing in r²SCAN."}, {"member": "cell 7, site 78 (In4)", "note": "It traps nothing in r²SCAN."}, {"member": "cell 7, site 91 (In4)", "note": "Its trapped form is shallow in r²SCAN.", "r²SCAN": 1.3, "HSE06": 1.21, "DD-PBE0": 0.94, "HISS": 0.99, "HSE06, relaxed": 1.18}]}, {"quantity": "the level (+1/−1) from the conduction edge once each charge has made the most downhill of its lowest few hops, if any, in eV", "methods_and_checks": ["Plane-wave PAW DFT, in periodic amorphous cells of about 72 metal atoms that a learned potential quenched and r²SCAN relaxed. r²SCAN found the structures, and the hybrids are single points there. DD-PBE0 has 1/ε∞ of exact exchange, and HISS is a double range-separated hybrid. \"HSE06, relaxed\" is no single point, but has each structure converged again in HSE06. At each charge DFT relaxed starting structures about the site, and for a full shell that stayed there a learned potential proposed more. The lowest form at the site was taken, which needn't be the lowest in the cell. Where hops were searched, it then settled, step by step, into any lower minimum that it reaches with its electrons kept, either over less than 0.2 eV or, if that minimum is no hop away, by a way no higher than its lowest hop. Values are for the settled form unless they say otherwise. Only forms with the H on metal were searched, and a hydroxyl beside trapped electrons may lie lower. Further electrons count as the defect's if a metal within 4.2 Å of the H has a good share of them, so their trap may be a new bond beside it. Some starts at −1 moved metals or an O by 1 to 3 Å to make room for one, and how fast such a form arises is unknown. The learned potential followed up only the first round of those starts, and only where that gave a new or lower form. A formation energy has the Fermi level at the conduction edge, counts O from ½O₂ and H from ½H₂ at rest, and has Kumagai and Oba's correction for a charge's images. A level (q/q′) is the Fermi level at which those charges tie. Levels are counted from the same method's conduction edge in the perfect cell, with its atoms at rest, so a negative one is in the gap and a positive one in the band. A site that has no such form, as one that traps nothing, has no value. From each method's conduction edge, 29 levels lay on average 0.57 eV higher in r²SCAN than in the RPA with G₀W₀'s edge, and 0.40 higher in HSE06 (19 and 14% of G₀W₀'s gap). DD-PBE0's and HISS's differed from the RPA's by 2 and 5% of it (root mean squares), though their gaps are 17% wider. In a larger sample r²SCAN's offset from the RPA was about 60% greater in Ga₂O₃ than in In-rich films, and HSE06's 35% (from seven and eight levels), so both probably understate a fall in levels with Ga. Shallow forms may ionise in a larger cell, and are commonest in films with little Ga. We found no measured thermodynamic level or formation energy of this defect in an amorphous film, so those and their trends with composition are unchecked. In crystalline ZnO, r²SCAN makes H on an O site a shallow donor, as is observed. Five of hydrogen's harmonic wavenumbers in crystalline ZnO and In₂O₃ were 5.3% from measured ones in r²SCAN (root mean square, with the stretches' anharmonicity taken out), which just misses our bar of 5%. This defect's two were 8% low and 5% high. HSE06's gap of amorphous InGaZnO₄ is 21% under measured ones, and DD-PBE0's and HISS's are 8 to 9% over."], "members": [{"member": "cell 1, site 115 (In3)", "note": "Its trapped form is shallow in r²SCAN.", "r²SCAN": 1.63, "HSE06": 1.53, "DD-PBE0": 1.25, "HISS": 1.12}, {"member": "cell 1, site 159 (In3)", "note": "Its trapped form is shallow in r²SCAN.", "r²SCAN": 1.41, "HSE06": 1.3, "DD-PBE0": 1.02, "HISS": 0.91, "HSE06, relaxed": 1.25}, {"member": "cell 1, site 163 (In4)", "note": "Its trapped form is shallow in r²SCAN.", "r²SCAN": 1.42, "HSE06": 1.25, "DD-PBE0": 0.97, "HSE06, relaxed": 1.19}, {"member": "cell 2, site 110 (In3)", "note": "Its trapped form is shallow in r²SCAN.", "r²SCAN": 1.57, "HSE06": 1.41, "HISS": 1.0, "HSE06, relaxed": 1.38}, {"member": "cell 2, site 152 (In4)", "note": "Its trapped form is shallow in r²SCAN.", "r²SCAN": 1.22, "HSE06": 1.11, "DD-PBE0": 0.84, "HISS": 0.83, "HSE06, relaxed": 1.06}, {"member": "cell 2, site 78 (In3)", "note": "Its trapped form is shallow in r²SCAN.", "r²SCAN": 1.38, "HSE06": 1.34, "DD-PBE0": 1.06, "HISS": 1.07, "HSE06, relaxed": 1.24}, {"member": "cell 3, site 100 (In3)", "note": "Its trapped form is shallow in r²SCAN.", "r²SCAN": 1.27, "HISS": 0.71}, {"member": "cell 3, site 153 (In4)", "note": "Its trapped form is shallow in r²SCAN.", "r²SCAN": 1.31, "HSE06": 1.32, "DD-PBE0": 1.04, "HISS": 1.19, "HSE06, relaxed": 1.24}, {"member": "cell 3, site 165 (In3)", "note": "Its trapped form is shallow in r²SCAN.", "r²SCAN": 1.39, "HSE06": 1.3, "DD-PBE0": 1.02, "HISS": 0.9, "HSE06, relaxed": 1.28}, {"member": "cell 4, site 143 (In3)", "r²SCAN": 1.69, "HSE06": 1.58, "DD-PBE0": 1.3, "HISS": 1.29, "HSE06, relaxed": 1.54}, {"member": "cell 4, site 148 (In4)", "note": "Its trapped form is shallow in r²SCAN.", "r²SCAN": 1.41, "HSE06": 1.38, "DD-PBE0": 1.11, "HISS": 1.08, "HSE06, relaxed": 1.29}, {"member": "cell 5, site 125 (In4)", "note": "Its trapped form is shallow in r²SCAN.", "r²SCAN": 1.28, "HSE06": 1.24, "DD-PBE0": 0.97, "HISS": 0.93, "HSE06, relaxed": 1.18}, {"member": "cell 5, site 153 (In4)", "r²SCAN": 1.64, "HSE06": 1.32, "HSE06, relaxed": 1.27}, {"member": "cell 5, site 174 (In3)", "note": "Its trapped form is shallow in r²SCAN.", "r²SCAN": 1.45, "HSE06": 1.29, "DD-PBE0": 1.02, "HISS": 0.97, "HSE06, relaxed": 1.24}, {"member": "cell 6, site 162 (In4)", "note": "Its trapped form is shallow in r²SCAN.", "r²SCAN": 1.34, "HSE06": 1.06, "HISS": 0.45}, {"member": "cell 6, site 78 (In4)", "note": "Its trapped form is shallow in r²SCAN.", "HSE06": 1.81, "DD-PBE0": 1.53, "HISS": 1.43, "HSE06, relaxed": 1.77}, {"member": "cell 7, site 91 (In4)", "note": "Its trapped form is shallow in r²SCAN.", "r²SCAN": 1.71, "HSE06": 1.61, "DD-PBE0": 1.34, "HISS": 1.25, "HSE06, relaxed": 1.58}]}, {"quantity": "the formation energy at charge +1, in eV", "methods_and_checks": ["Plane-wave PAW DFT, in periodic amorphous cells of about 72 metal atoms that a learned potential quenched and r²SCAN relaxed. r²SCAN found the structures, and the hybrids are single points there. DD-PBE0 has 1/ε∞ of exact exchange, and HISS is a double range-separated hybrid. \"HSE06, relaxed\" is no single point, but has each structure converged again in HSE06. At each charge DFT relaxed starting structures about the site, and for a full shell that stayed there a learned potential proposed more. The lowest form at the site was taken, which needn't be the lowest in the cell. Where hops were searched, it then settled, step by step, into any lower minimum that it reaches with its electrons kept, either over less than 0.2 eV or, if that minimum is no hop away, by a way no higher than its lowest hop. Values are for the settled form unless they say otherwise. Only forms with the H on metal were searched, and a hydroxyl beside trapped electrons may lie lower. Further electrons count as the defect's if a metal within 4.2 Å of the H has a good share of them, so their trap may be a new bond beside it. Some starts at −1 moved metals or an O by 1 to 3 Å to make room for one, and how fast such a form arises is unknown. The learned potential followed up only the first round of those starts, and only where that gave a new or lower form. A formation energy has the Fermi level at the conduction edge, counts O from ½O₂ and H from ½H₂ at rest, and has Kumagai and Oba's correction for a charge's images. A level (q/q′) is the Fermi level at which those charges tie. Levels are counted from the same method's conduction edge in the perfect cell, with its atoms at rest, so a negative one is in the gap and a positive one in the band. A site that has no such form, as one that traps nothing, has no value. From each method's conduction edge, 29 levels lay on average 0.57 eV higher in r²SCAN than in the RPA with G₀W₀'s edge, and 0.40 higher in HSE06 (19 and 14% of G₀W₀'s gap). DD-PBE0's and HISS's differed from the RPA's by 2 and 5% of it (root mean squares), though their gaps are 17% wider. In a larger sample r²SCAN's offset from the RPA was about 60% greater in Ga₂O₃ than in In-rich films, and HSE06's 35% (from seven and eight levels), so both probably understate a fall in levels with Ga. Shallow forms may ionise in a larger cell, and are commonest in films with little Ga. We found no measured thermodynamic level or formation energy of this defect in an amorphous film, so those and their trends with composition are unchecked. In crystalline ZnO, r²SCAN makes H on an O site a shallow donor, as is observed. Five of hydrogen's harmonic wavenumbers in crystalline ZnO and In₂O₃ were 5.3% from measured ones in r²SCAN (root mean square, with the stretches' anharmonicity taken out), which just misses our bar of 5%. This defect's two were 8% low and 5% high. HSE06's gap of amorphous InGaZnO₄ is 21% under measured ones, and DD-PBE0's and HISS's are 8 to 9% over."], "members": [{"member": "cell 1, site 115 (In3)"}, {"member": "cell 1, site 159 (In3)", "r²SCAN": 2.46, "HSE06": 2.44, "DD-PBE0": 2.72, "HISS": 3.09, "HSE06, relaxed": 2.48}, {"member": "cell 1, site 163 (In4)", "r²SCAN": 2.46, "HSE06": 2.39, "DD-PBE0": 2.67, "HISS": 3.04, "HSE06, relaxed": 2.43}, {"member": "cell 2, site 110 (In3)", "r²SCAN": 2.59, "HSE06": 2.66, "DD-PBE0": 2.93, "HISS": 3.42, "HSE06, relaxed": 2.67}, {"member": "cell 2, site 152 (In4)", "r²SCAN": 2.58, "HSE06": 2.47, "DD-PBE0": 2.75, "HISS": 3.09, "HSE06, relaxed": 2.49}, {"member": "cell 2, site 78 (In3)", "r²SCAN": 2.44, "HSE06": 2.34, "DD-PBE0": 2.62, "HISS": 2.93, "HSE06, relaxed": 2.38}, {"member": "cell 3, site 100 (In3)", "r²SCAN": 2.6, "HSE06": 2.53, "DD-PBE0": 2.81, "HISS": 3.13, "HSE06, relaxed": 2.56}, {"member": "cell 3, site 153 (In4)", "r²SCAN": 2.31, "DD-PBE0": 2.47, "HISS": 2.75, "HSE06, relaxed": 2.22}, {"member": "cell 3, site 165 (In3)", "r²SCAN": 1.85, "HSE06": 1.77, "HISS": 2.27, "HSE06, relaxed": 1.82}, {"member": "cell 4, site 116 (In4)", "r²SCAN": 2.85, "HSE06": 2.72, "DD-PBE0": 3.01, "HISS": 3.3, "HSE06, relaxed": 2.76}, {"member": "cell 4, site 143 (In3)", "r²SCAN": 2.22, "HSE06": 2.1, "DD-PBE0": 2.38, "HISS": 2.64, "HSE06, relaxed": 2.15}, {"member": "cell 4, site 148 (In4)", "r²SCAN": 2.74, "HSE06": 2.66, "DD-PBE0": 2.94, "HISS": 3.28, "HSE06, relaxed": 2.71}, {"member": "cell 5, site 125 (In4)", "r²SCAN": 2.37, "HSE06": 2.27, "DD-PBE0": 2.55, "HISS": 2.85, "HSE06, relaxed": 2.33}, {"member": "cell 5, site 153 (In4)", "r²SCAN": 2.11, "HSE06": 1.99, "DD-PBE0": 2.28, "HISS": 2.54, "HSE06, relaxed": 2.06}, {"member": "cell 5, site 174 (In3)", "r²SCAN": 2.23, "HSE06": 2.17, "DD-PBE0": 2.45, "HISS": 2.81, "HSE06, relaxed": 2.23}, {"member": "cell 6, site 162 (In4)", "r²SCAN": 2.72, "HSE06": 2.65, "DD-PBE0": 2.93, "HISS": 3.28, "HSE06, relaxed": 2.65}, {"member": "cell 6, site 176 (In4)", "r²SCAN": 2.21, "HSE06": 2.06, "DD-PBE0": 2.34, "HISS": 2.61, "HSE06, relaxed": 2.12}, {"member": "cell 6, site 78 (In4)", "r²SCAN": 2.78, "HSE06": 2.71, "DD-PBE0": 2.99, "HISS": 3.4, "HSE06, relaxed": 2.73}, {"member": "cell 7, site 129 (In4)", "r²SCAN": 2.65, "HSE06": 2.57, "DD-PBE0": 2.85, "HISS": 3.19, "HSE06, relaxed": 2.61}, {"member": "cell 7, site 78 (In4)", "r²SCAN": 2.85, "HSE06": 2.75, "DD-PBE0": 3.04, "HISS": 3.36, "HSE06, relaxed": 2.78}, {"member": "cell 7, site 91 (In4)", "r²SCAN": 2.87, "HSE06": 2.87, "DD-PBE0": 3.15, "HISS": 3.53, "HSE06, relaxed": 2.88}]}, {"quantity": "the formation energy at charge −1, in eV", "methods_and_checks": ["Plane-wave PAW DFT, in periodic amorphous cells of about 72 metal atoms that a learned potential quenched and r²SCAN relaxed. r²SCAN found the structures, and the hybrids are single points there. DD-PBE0 has 1/ε∞ of exact exchange, and HISS is a double range-separated hybrid. \"HSE06, relaxed\" is no single point, but has each structure converged again in HSE06. At each charge DFT relaxed starting structures about the site, and for a full shell that stayed there a learned potential proposed more. The lowest form at the site was taken, which needn't be the lowest in the cell. Where hops were searched, it then settled, step by step, into any lower minimum that it reaches with its electrons kept, either over less than 0.2 eV or, if that minimum is no hop away, by a way no higher than its lowest hop. Values are for the settled form unless they say otherwise. Only forms with the H on metal were searched, and a hydroxyl beside trapped electrons may lie lower. Further electrons count as the defect's if a metal within 4.2 Å of the H has a good share of them, so their trap may be a new bond beside it. Some starts at −1 moved metals or an O by 1 to 3 Å to make room for one, and how fast such a form arises is unknown. The learned potential followed up only the first round of those starts, and only where that gave a new or lower form. A formation energy has the Fermi level at the conduction edge, counts O from ½O₂ and H from ½H₂ at rest, and has Kumagai and Oba's correction for a charge's images. A level (q/q′) is the Fermi level at which those charges tie. Levels are counted from the same method's conduction edge in the perfect cell, with its atoms at rest, so a negative one is in the gap and a positive one in the band. A site that has no such form, as one that traps nothing, has no value. From each method's conduction edge, 29 levels lay on average 0.57 eV higher in r²SCAN than in the RPA with G₀W₀'s edge, and 0.40 higher in HSE06 (19 and 14% of G₀W₀'s gap). DD-PBE0's and HISS's differed from the RPA's by 2 and 5% of it (root mean squares), though their gaps are 17% wider. In a larger sample r²SCAN's offset from the RPA was about 60% greater in Ga₂O₃ than in In-rich films, and HSE06's 35% (from seven and eight levels), so both probably understate a fall in levels with Ga. Shallow forms may ionise in a larger cell, and are commonest in films with little Ga. We found no measured thermodynamic level or formation energy of this defect in an amorphous film, so those and their trends with composition are unchecked. In crystalline ZnO, r²SCAN makes H on an O site a shallow donor, as is observed. Five of hydrogen's harmonic wavenumbers in crystalline ZnO and In₂O₃ were 5.3% from measured ones in r²SCAN (root mean square, with the stretches' anharmonicity taken out), which just misses our bar of 5%. This defect's two were 8% low and 5% high. HSE06's gap of amorphous InGaZnO₄ is 21% under measured ones, and DD-PBE0's and HISS's are 8 to 9% over."], "members": [{"member": "cell 1, site 115 (In3)", "note": "Its trapped form is shallow in r²SCAN.", "r²SCAN": 4.33, "HSE06": 4.02, "DD-PBE0": 3.73, "HISS": 4.06}, {"member": "cell 1, site 159 (In3)", "note": "Its trapped form is shallow in r²SCAN.", "r²SCAN": 4.66, "HSE06": 4.32, "DD-PBE0": 4.04, "HISS": 4.33, "HSE06, relaxed": 4.27}, {"member": "cell 1, site 163 (In4)", "note": "Its trapped form is shallow in r²SCAN.", "r²SCAN": 5.3, "HSE06": 4.89, "DD-PBE0": 4.62, "HISS": 4.81, "HSE06, relaxed": 4.81}, {"member": "cell 2, site 110 (In3)", "note": "Its trapped form is shallow in r²SCAN.", "r²SCAN": 5.17, "HSE06": 4.82, "DD-PBE0": 4.55, "HISS": 4.87, "HSE06, relaxed": 4.79}, {"member": "cell 2, site 152 (In4)", "note": "Its trapped form is shallow in r²SCAN.", "r²SCAN": 5.02, "HSE06": 4.68, "DD-PBE0": 4.43, "HISS": 4.76, "HSE06, relaxed": 4.62}, {"member": "cell 2, site 78 (In3)", "note": "Its trapped form is shallow in r²SCAN.", "r²SCAN": 4.86, "HSE06": 4.64, "DD-PBE0": 4.38, "HISS": 4.91, "HSE06, relaxed": 4.51}, {"member": "cell 3, site 100 (In3)", "note": "Its trapped form is shallow in r²SCAN.", "r²SCAN": 5.04, "HSE06": 4.7, "DD-PBE0": 4.45, "HISS": 4.68, "HSE06, relaxed": 4.65}, {"member": "cell 3, site 153 (In4)", "note": "Its trapped form is shallow in r²SCAN.", "r²SCAN": 4.94, "HSE06": 4.83, "DD-PBE0": 4.56, "HISS": 5.13, "HSE06, relaxed": 4.71}, {"member": "cell 3, site 165 (In3)", "note": "Its trapped form is shallow in r²SCAN.", "r²SCAN": 4.48, "HSE06": 4.15, "DD-PBE0": 3.89, "HISS": 4.09, "HSE06, relaxed": 4.12}, {"member": "cell 4, site 143 (In3)", "r²SCAN": 5.6, "HSE06": 5.26, "DD-PBE0": 4.98, "HISS": 5.21, "HSE06, relaxed": 5.23}, {"member": "cell 4, site 148 (In4)", "note": "Its trapped form is shallow in r²SCAN.", "r²SCAN": 5.38, "HSE06": 5.18, "DD-PBE0": 4.93, "HISS": 5.43, "HSE06, relaxed": 5.06}, {"member": "cell 5, site 125 (In4)", "note": "Its trapped form is shallow in r²SCAN.", "r²SCAN": 4.72, "HSE06": 4.4, "DD-PBE0": 4.15, "HISS": 4.47, "HSE06, relaxed": 4.33}, {"member": "cell 5, site 153 (In4)", "r²SCAN": 5.39, "HSE06": 4.63, "DD-PBE0": 4.38, "HISS": 4.3, "HSE06, relaxed": 4.6}, {"member": "cell 5, site 174 (In3)", "note": "Its trapped form is shallow in r²SCAN.", "r²SCAN": 5.13, "HSE06": 4.75, "DD-PBE0": 4.49, "HISS": 4.76, "HSE06, relaxed": 4.71}, {"member": "cell 6, site 162 (In4)", "note": "Its trapped form is shallow in r²SCAN.", "r²SCAN": 4.78, "HSE06": 4.19, "DD-PBE0": 3.93, "HISS": 3.92}, {"member": "cell 6, site 78 (In4)", "note": "Its trapped form is shallow in r²SCAN.", "r²SCAN": 6.15, "HSE06": 5.85, "DD-PBE0": 5.59, "HISS": 6.05, "HSE06, relaxed": 5.78}, {"member": "cell 7, site 91 (In4)", "note": "Its trapped form is shallow in r²SCAN.", "r²SCAN": 5.47, "HSE06": 5.29, "DD-PBE0": 5.02, "HISS": 5.52, "HSE06, relaxed": 5.23}], "agreement": {"margin": 0.05, "all methods": {"on_each_member's_sign": {"agree": 17, "disagree": 0}, "on_each_pair's_order": {"agree": 102, "disagree": 24, "too_close_to_tell": 10}}, "HSE06 against r²SCAN": {"on_each_member's_sign": {"agree": 17, "disagree": 0}, "on_each_pair's_order": {"agree": 116, "disagree": 10, "too_close_to_tell": 10}, "mean_difference": -0.342, "mean_absolute_difference_as_percent_of_the_mean_size": 6.7, "mean_absolute_difference_in_changes_between_members_as_percent_of_their_mean_size": 30.0}, "DD-PBE0 against r²SCAN": {"on_each_member's_sign": {"agree": 17, "disagree": 0}, "on_each_pair's_order": {"agree": 115, "disagree": 10, "too_close_to_tell": 11}, "mean_difference": -0.606, "mean_absolute_difference_as_percent_of_the_mean_size": 11.9, "mean_absolute_difference_in_changes_between_members_as_percent_of_their_mean_size": 30.0}, "HISS against r²SCAN": {"on_each_member's_sign": {"agree": 17, "disagree": 0}, "on_each_pair's_order": {"agree": 103, "disagree": 24, "too_close_to_tell": 9}, "mean_difference": -0.301, "mean_absolute_difference_as_percent_of_the_mean_size": 6.7, "mean_absolute_difference_in_changes_between_members_as_percent_of_their_mean_size": 68.3}, "HSE06, relaxed against r²SCAN": {"on_each_member's_sign": {"agree": 15, "disagree": 0}, "on_each_pair's_order": {"agree": 91, "disagree": 6, "too_close_to_tell": 8}, "mean_difference": -0.393, "mean_absolute_difference_as_percent_of_the_mean_size": 7.6, "mean_absolute_difference_in_changes_between_members_as_percent_of_their_mean_size": 24.9}}}, {"quantity": "the barrier of the lowest hop found at charge +1 (from H on metal to a hydroxyl), in eV", "methods_and_checks": ["Plane-wave PAW DFT, in periodic amorphous cells of about 72 metal atoms that a learned potential quenched and r²SCAN relaxed. r²SCAN found the structures, and the hybrids are single points there. DD-PBE0 has 1/ε∞ of exact exchange, and HISS is a double range-separated hybrid. \"HSE06, relaxed\" is no single point, but has each structure converged again in HSE06. At each charge DFT relaxed starting structures about the site, and for a full shell that stayed there a learned potential proposed more. The lowest form at the site was taken, which needn't be the lowest in the cell. Where hops were searched, it then settled, step by step, into any lower minimum that it reaches with its electrons kept, either over less than 0.2 eV or, if that minimum is no hop away, by a way no higher than its lowest hop. Values are for the settled form unless they say otherwise. Only forms with the H on metal were searched, and a hydroxyl beside trapped electrons may lie lower. Further electrons count as the defect's if a metal within 4.2 Å of the H has a good share of them, so their trap may be a new bond beside it. Some starts at −1 moved metals or an O by 1 to 3 Å to make room for one, and how fast such a form arises is unknown. The learned potential followed up only the first round of those starts, and only where that gave a new or lower form. A hop moves an O or H by over 1.5 Å to another site, or changes what an H is bonded to. It keeps any trapped electrons at every minimum and saddle on its way, and in r²SCAN has a barrier back of at least 0.15 eV. Its barrier is r²SCAN's highest saddle over the start, with no zero-point energy or correction for images. Where it has several, those within 0.1 eV of that one were tested too, and some lower ones, as where its prefactor is large. Its rate adds the waiting time over any of them that lengthens the wait by a quarter or more in some method. An untested one may still be the slowest. A rate is along that one way, and counts no time in any minimum but the start. A hop's end may fall further. A single hop may be undone, so these aren't the activation energies of diffusion. A hop is a site's lowest of its sort in r²SCAN, even where the defect would sooner ionise. A site has no value where none of that sort was converged, and may have none where its search suggests a lower one, so those that have one needn't be typical. Nor has it one in a method in which the hop is shallow, with a filled level at its start or a counted saddle over the conduction edge or within 0.3 eV of it. Against the RPA at the same structures, 36 barriers of defects with H were on average 12% lower in r²SCAN, and 7 to 8% in HSE06 and DD-PBE0, while HISS's scattered by 12%. For 24 of bare vacancies, the root mean square difference was 5% in HSE06 and DD-PBE0, 10% in r²SCAN and 14% in HISS. Converged again in cells eight times as large, in r²SCAN at the lower cutoff, 61 barriers moved by 0.10 eV (root mean square; 12% of their mean), and most where the defect rearranges the film widely. Nine more had saddles whose filled level lay over r²SCAN's conduction edge or within 0.3 eV of it, and at least four of those ionised. Even with their electrons kept at the defect, the nine fell by 25% on average (17% in HSE06 at those structures), and two by over 75%. We found no measured barrier or rate that is known to be this defect's, so these values are unchecked. Models of films' anneals and transistors' drift that were built on like calculations have missed their tests against measurements."], "members": [{"member": "cell 1, site 115 (In3)"}, {"member": "cell 1, site 159 (In3)", "r²SCAN": 0.96, "HSE06": 0.93, "DD-PBE0": 0.94, "HISS": 1.01, "HSE06, relaxed": 0.95}, {"member": "cell 2, site 110 (In3)", "HSE06": 0.93, "DD-PBE0": 0.93, "HISS": 1.12, "HSE06, relaxed": 0.94}, {"member": "cell 2, site 78 (In3)", "note": "In r²SCAN it would probably ionise first.", "r²SCAN": 1.3, "HSE06": 1.37, "DD-PBE0": 1.38, "HISS": 1.66, "HSE06, relaxed": 1.37}, {"member": "cell 3, site 100 (In3)", "note": "In r²SCAN it would probably ionise first.", "r²SCAN": 1.32, "HSE06": 1.42, "DD-PBE0": 1.42, "HISS": 1.7, "HSE06, relaxed": 1.43}, {"member": "cell 4, site 148 (In4)", "r²SCAN": 1.19, "HSE06": 1.29, "DD-PBE0": 1.29, "HISS": 1.55, "HSE06, relaxed": 1.29}, {"member": "cell 5, site 125 (In4)", "r²SCAN": 1.63, "HSE06": 1.64, "DD-PBE0": 1.65, "HISS": 1.88, "HSE06, relaxed": 1.63}, {"member": "cell 6, site 162 (In4)", "HSE06": 0.89, "DD-PBE0": 0.9, "HISS": 1.07, "HSE06, relaxed": 0.91}, {"member": "cell 6, site 176 (In4)", "r²SCAN": 1.1, "HSE06": 1.1, "DD-PBE0": 1.1, "HISS": 1.24, "HSE06, relaxed": 1.08}, {"member": "cell 6, site 78 (In4)", "r²SCAN": 1.16, "HSE06": 1.27, "DD-PBE0": 1.27, "HISS": 1.59, "HSE06, relaxed": 1.26}, {"member": "cell 7, site 129 (In4)", "note": "In r²SCAN it would probably ionise first.", "r²SCAN": 1.43, "HSE06": 1.44, "DD-PBE0": 1.45, "HISS": 1.61, "HSE06, relaxed": 1.44}, {"member": "cell 7, site 78 (In4)", "note": "In r²SCAN it would probably ionise first.", "r²SCAN": 1.74, "HSE06": 1.77, "DD-PBE0": 1.78, "HISS": 1.95, "HSE06, relaxed": 1.74}, {"member": "cell 7, site 91 (In4)", "r²SCAN": 1.13, "HSE06": 1.22, "DD-PBE0": 1.23, "HISS": 1.53, "HSE06, relaxed": 1.22}]}, {"quantity": "the barrier of the lowest hop found at charge +1 (H moves among the metals), in eV", "methods_and_checks": ["Plane-wave PAW DFT, in periodic amorphous cells of about 72 metal atoms that a learned potential quenched and r²SCAN relaxed. r²SCAN found the structures, and the hybrids are single points there. DD-PBE0 has 1/ε∞ of exact exchange, and HISS is a double range-separated hybrid. \"HSE06, relaxed\" is no single point, but has each structure converged again in HSE06. At each charge DFT relaxed starting structures about the site, and for a full shell that stayed there a learned potential proposed more. The lowest form at the site was taken, which needn't be the lowest in the cell. Where hops were searched, it then settled, step by step, into any lower minimum that it reaches with its electrons kept, either over less than 0.2 eV or, if that minimum is no hop away, by a way no higher than its lowest hop. Values are for the settled form unless they say otherwise. Only forms with the H on metal were searched, and a hydroxyl beside trapped electrons may lie lower. Further electrons count as the defect's if a metal within 4.2 Å of the H has a good share of them, so their trap may be a new bond beside it. Some starts at −1 moved metals or an O by 1 to 3 Å to make room for one, and how fast such a form arises is unknown. The learned potential followed up only the first round of those starts, and only where that gave a new or lower form. A hop moves an O or H by over 1.5 Å to another site, or changes what an H is bonded to. It keeps any trapped electrons at every minimum and saddle on its way, and in r²SCAN has a barrier back of at least 0.15 eV. Its barrier is r²SCAN's highest saddle over the start, with no zero-point energy or correction for images. Where it has several, those within 0.1 eV of that one were tested too, and some lower ones, as where its prefactor is large. Its rate adds the waiting time over any of them that lengthens the wait by a quarter or more in some method. An untested one may still be the slowest. A rate is along that one way, and counts no time in any minimum but the start. A hop's end may fall further. A single hop may be undone, so these aren't the activation energies of diffusion. A hop is a site's lowest of its sort in r²SCAN, even where the defect would sooner ionise. A site has no value where none of that sort was converged, and may have none where its search suggests a lower one, so those that have one needn't be typical. Nor has it one in a method in which the hop is shallow, with a filled level at its start or a counted saddle over the conduction edge or within 0.3 eV of it. Against the RPA at the same structures, 36 barriers of defects with H were on average 12% lower in r²SCAN, and 7 to 8% in HSE06 and DD-PBE0, while HISS's scattered by 12%. For 24 of bare vacancies, the root mean square difference was 5% in HSE06 and DD-PBE0, 10% in r²SCAN and 14% in HISS. Converged again in cells eight times as large, in r²SCAN at the lower cutoff, 61 barriers moved by 0.10 eV (root mean square; 12% of their mean), and most where the defect rearranges the film widely. Nine more had saddles whose filled level lay over r²SCAN's conduction edge or within 0.3 eV of it, and at least four of those ionised. Even with their electrons kept at the defect, the nine fell by 25% on average (17% in HSE06 at those structures), and two by over 75%. We found no measured barrier or rate that is known to be this defect's, so these values are unchecked. Models of films' anneals and transistors' drift that were built on like calculations have missed their tests against measurements."], "members": [{"member": "cell 1, site 115 (In3)", "HSE06": 1.04, "DD-PBE0": 1.04, "HISS": 1.17, "HSE06, relaxed": 1.03}, {"member": "cell 1, site 163 (In4)", "note": "In r²SCAN it would probably ionise first.", "r²SCAN": 1.4, "HSE06": 1.44, "DD-PBE0": 1.43, "HISS": 1.5, "HSE06, relaxed": 1.44}, {"member": "cell 2, site 78 (In3)", "note": "In r²SCAN it would probably ionise first.", "r²SCAN": 1.5, "HSE06": 1.53, "DD-PBE0": 1.53, "HISS": 1.65, "HSE06, relaxed": 1.49}, {"member": "cell 4, site 143 (In3)", "note": "In r²SCAN it would probably ionise first.", "r²SCAN": 2.2, "HSE06": 2.23, "DD-PBE0": 2.23, "HISS": 2.46, "HSE06, relaxed": 2.24}, {"member": "cell 4, site 148 (In4)", "r²SCAN": 2.18, "HSE06": 2.24, "DD-PBE0": 2.24, "HISS": 2.42, "HSE06, relaxed": 2.21}, {"member": "cell 5, site 125 (In4)", "r²SCAN": 1.24, "HSE06": 1.28, "DD-PBE0": 1.28, "HISS": 1.4, "HSE06, relaxed": 1.3}, {"member": "cell 5, site 153 (In4)", "note": "In r²SCAN it would probably ionise first.", "r²SCAN": 1.35, "HSE06": 1.33, "DD-PBE0": 1.33, "HISS": 1.5, "HSE06, relaxed": 1.33}, {"member": "cell 5, site 174 (In3)", "r²SCAN": 0.83, "HSE06": 0.8, "DD-PBE0": 0.8, "HISS": 0.79, "HSE06, relaxed": 0.81}, {"member": "cell 6, site 78 (In4)", "r²SCAN": 1.89, "HSE06": 2.0, "DD-PBE0": 1.99, "HISS": 2.13, "HSE06, relaxed": 2.01}, {"member": "cell 7, site 129 (In4)", "note": "In r²SCAN it would probably ionise first.", "r²SCAN": 1.88, "HSE06": 1.95, "DD-PBE0": 1.95, "HISS": 2.13}, {"member": "cell 7, site 78 (In4)", "note": "In r²SCAN it would probably ionise first.", "r²SCAN": 1.92, "HSE06": 2.04, "DD-PBE0": 2.03, "HISS": 2.25, "HSE06, relaxed": 1.99}]}, {"quantity": "the energy of filling the same site's vacancy from H₂, from charge 0 to +1, for each H and with electrons at the conduction edge, in eV", "methods_and_checks": ["Plane-wave PAW DFT, in periodic amorphous cells of about 72 metal atoms that a learned potential quenched and r²SCAN relaxed. r²SCAN found the structures, and the hybrids are single points there. DD-PBE0 has 1/ε∞ of exact exchange, and HISS is a double range-separated hybrid. \"HSE06, relaxed\" is no single point, but has each structure converged again in HSE06. At each charge DFT relaxed starting structures about the site, and for a full shell that stayed there a learned potential proposed more. The lowest form at the site was taken, which needn't be the lowest in the cell. Where hops were searched, it then settled, step by step, into any lower minimum that it reaches with its electrons kept, either over less than 0.2 eV or, if that minimum is no hop away, by a way no higher than its lowest hop. Values are for the settled form unless they say otherwise. Only forms with the H on metal were searched, and a hydroxyl beside trapped electrons may lie lower. Further electrons count as the defect's if a metal within 4.2 Å of the H has a good share of them, so their trap may be a new bond beside it. Some starts at −1 moved metals or an O by 1 to 3 Å to make room for one, and how fast such a form arises is unknown. The learned potential followed up only the first round of those starts, and only where that gave a new or lower form. A formation energy has the Fermi level at the conduction edge, counts O from ½O₂ and H from ½H₂ at rest, and has Kumagai and Oba's correction for a charge's images. A level (q/q′) is the Fermi level at which those charges tie. Levels are counted from the same method's conduction edge in the perfect cell, with its atoms at rest, so a negative one is in the gap and a positive one in the band. A site that has no such form, as one that traps nothing, has no value. From each method's conduction edge, 29 levels lay on average 0.57 eV higher in r²SCAN than in the RPA with G₀W₀'s edge, and 0.40 higher in HSE06 (19 and 14% of G₀W₀'s gap). DD-PBE0's and HISS's differed from the RPA's by 2 and 5% of it (root mean squares), though their gaps are 17% wider. In a larger sample r²SCAN's offset from the RPA was about 60% greater in Ga₂O₃ than in In-rich films, and HSE06's 35% (from seven and eight levels), so both probably understate a fall in levels with Ga. Shallow forms may ionise in a larger cell, and are commonest in films with little Ga. We found no measured thermodynamic level or formation energy of this defect in an amorphous film, so those and their trends with composition are unchecked. In crystalline ZnO, r²SCAN makes H on an O site a shallow donor, as is observed. Five of hydrogen's harmonic wavenumbers in crystalline ZnO and In₂O₃ were 5.3% from measured ones in r²SCAN (root mean square, with the stretches' anharmonicity taken out), which just misses our bar of 5%. This defect's two were 8% low and 5% high. HSE06's gap of amorphous InGaZnO₄ is 21% under measured ones, and DD-PBE0's and HISS's are 8 to 9% over."], "members": [{"member": "cell 1, site 159 (In3)", "note": "The bare vacancy is shallow in r²SCAN.", "r²SCAN": -0.77, "HSE06": -0.64, "DD-PBE0": -0.38, "HISS": -0.52}, {"member": "cell 2, site 110 (In3)", "r²SCAN": -0.71, "HSE06": -0.52, "DD-PBE0": -0.24, "HISS": -0.28, "HSE06, relaxed": -0.48}, {"member": "cell 2, site 152 (In4)", "note": "The bare vacancy is shallow in r²SCAN.", "r²SCAN": -0.74, "HSE06": -0.61, "DD-PBE0": -0.34, "HISS": -0.49, "HSE06, relaxed": -0.56}, {"member": "cell 2, site 78 (In3)", "note": "The bare vacancy is shallow in r²SCAN.", "r²SCAN": -0.92, "HSE06": -0.77, "DD-PBE0": -0.51, "HISS": -0.66, "HSE06, relaxed": -0.74}, {"member": "cell 3, site 100 (In3)", "note": "The bare vacancy is shallow in r²SCAN.", "r²SCAN": -1.12, "HSE06": -0.92, "DD-PBE0": -0.66, "HISS": -0.68}, {"member": "cell 3, site 165 (In3)", "note": "The bare vacancy is shallow in r²SCAN.", "HSE06": -0.83, "DD-PBE0": -0.6, "HISS": -0.91}, {"member": "cell 4, site 116 (In4)", "r²SCAN": -0.85, "HSE06": -0.45, "DD-PBE0": -0.19, "HISS": -0.04, "HSE06, relaxed": -0.38}, {"member": "cell 4, site 148 (In4)", "r²SCAN": -0.83, "HSE06": -0.66, "DD-PBE0": -0.38, "HISS": -0.51, "HSE06, relaxed": -0.61}, {"member": "cell 5, site 125 (In4)", "note": "The bare vacancy is shallow in r²SCAN.", "r²SCAN": -0.92, "HSE06": -0.8, "DD-PBE0": -0.55, "HISS": -0.72, "HSE06, relaxed": -0.72}, {"member": "cell 6, site 162 (In4)", "note": "The bare vacancy is shallow in r²SCAN.", "r²SCAN": -0.58, "HSE06": -0.44, "DD-PBE0": -0.17, "HISS": -0.3}, {"member": "cell 6, site 176 (In4)", "note": "The bare vacancy is shallow in r²SCAN.", "r²SCAN": -1.71, "HSE06": -1.67, "DD-PBE0": -1.41, "HISS": -1.7}, {"member": "cell 6, site 78 (In4)", "r²SCAN": -0.77, "HSE06": -0.58, "DD-PBE0": -0.31, "HISS": -0.39, "HSE06, relaxed": -0.56}, {"member": "cell 7, site 129 (In4)", "note": "The bare vacancy is shallow in r²SCAN.", "r²SCAN": -0.82, "HSE06": -0.65, "DD-PBE0": -0.38, "HISS": -0.49, "HSE06, relaxed": -0.61}, {"member": "cell 7, site 78 (In4)", "note": "The bare vacancy is shallow in r²SCAN.", "r²SCAN": -0.89, "HSE06": -1.04, "DD-PBE0": -0.75, "HISS": -1.2, "HSE06, relaxed": -0.98}, {"member": "cell 7, site 91 (In4)", "note": "The bare vacancy is shallow in r²SCAN.", "r²SCAN": -0.89, "HSE06": -0.8, "DD-PBE0": -0.52, "HISS": -0.77, "HSE06, relaxed": -0.75}]}, {"quantity": "the energy of filling the same site's vacancy from H₂, from charge +2 to +1, for each H and with electrons at the conduction edge, in eV", "methods_and_checks": ["Plane-wave PAW DFT, in periodic amorphous cells of about 72 metal atoms that a learned potential quenched and r²SCAN relaxed. r²SCAN found the structures, and the hybrids are single points there. DD-PBE0 has 1/ε∞ of exact exchange, and HISS is a double range-separated hybrid. \"HSE06, relaxed\" is no single point, but has each structure converged again in HSE06. At each charge DFT relaxed starting structures about the site, and for a full shell that stayed there a learned potential proposed more. The lowest form at the site was taken, which needn't be the lowest in the cell. Where hops were searched, it then settled, step by step, into any lower minimum that it reaches with its electrons kept, either over less than 0.2 eV or, if that minimum is no hop away, by a way no higher than its lowest hop. Values are for the settled form unless they say otherwise. Only forms with the H on metal were searched, and a hydroxyl beside trapped electrons may lie lower. Further electrons count as the defect's if a metal within 4.2 Å of the H has a good share of them, so their trap may be a new bond beside it. Some starts at −1 moved metals or an O by 1 to 3 Å to make room for one, and how fast such a form arises is unknown. The learned potential followed up only the first round of those starts, and only where that gave a new or lower form. A formation energy has the Fermi level at the conduction edge, counts O from ½O₂ and H from ½H₂ at rest, and has Kumagai and Oba's correction for a charge's images. A level (q/q′) is the Fermi level at which those charges tie. Levels are counted from the same method's conduction edge in the perfect cell, with its atoms at rest, so a negative one is in the gap and a positive one in the band. A site that has no such form, as one that traps nothing, has no value. From each method's conduction edge, 29 levels lay on average 0.57 eV higher in r²SCAN than in the RPA with G₀W₀'s edge, and 0.40 higher in HSE06 (19 and 14% of G₀W₀'s gap). DD-PBE0's and HISS's differed from the RPA's by 2 and 5% of it (root mean squares), though their gaps are 17% wider. In a larger sample r²SCAN's offset from the RPA was about 60% greater in Ga₂O₃ than in In-rich films, and HSE06's 35% (from seven and eight levels), so both probably understate a fall in levels with Ga. Shallow forms may ionise in a larger cell, and are commonest in films with little Ga. We found no measured thermodynamic level or formation energy of this defect in an amorphous film, so those and their trends with composition are unchecked. In crystalline ZnO, r²SCAN makes H on an O site a shallow donor, as is observed. Five of hydrogen's harmonic wavenumbers in crystalline ZnO and In₂O₃ were 5.3% from measured ones in r²SCAN (root mean square, with the stretches' anharmonicity taken out), which just misses our bar of 5%. This defect's two were 8% low and 5% high. HSE06's gap of amorphous InGaZnO₄ is 21% under measured ones, and DD-PBE0's and HISS's are 8 to 9% over."], "members": [{"member": "cell 1, site 159 (In3)", "r²SCAN": 0.41, "HSE06": 0.49, "DD-PBE0": 0.2, "HISS": 0.1, "HSE06, relaxed": 0.46}, {"member": "cell 1, site 163 (In4)", "r²SCAN": 0.76, "HSE06": 0.64, "DD-PBE0": 0.37, "HISS": 0.21, "HSE06, relaxed": 0.62}, {"member": "cell 2, site 110 (In3)", "r²SCAN": 0.17, "HSE06": 0.02, "DD-PBE0": -0.26, "HISS": -0.55, "HSE06, relaxed": 0.04}, {"member": "cell 2, site 152 (In4)", "r²SCAN": 0.34, "HSE06": 0.18, "DD-PBE0": -0.11, "HISS": -0.31, "HSE06, relaxed": 0.17}, {"member": "cell 2, site 78 (In3)", "r²SCAN": 0.45, "HSE06": 0.3, "DD-PBE0": 0.02, "HISS": -0.17, "HSE06, relaxed": 0.27}, {"member": "cell 3, site 100 (In3)", "r²SCAN": -0.02, "HSE06": -0.06, "DD-PBE0": -0.34, "HISS": -0.44, "HSE06, relaxed": -0.08}, {"member": "cell 3, site 153 (In4)", "r²SCAN": 0.69, "HSE06": 0.43, "DD-PBE0": 0.16, "HISS": -0.16, "HSE06, relaxed": 0.4}, {"member": "cell 3, site 165 (In3)", "r²SCAN": 0.3, "HSE06": 0.25, "DD-PBE0": -0.04, "HISS": -0.12, "HSE06, relaxed": 0.23}, {"member": "cell 4, site 116 (In4)", "r²SCAN": -0.13, "HSE06": 0.05, "DD-PBE0": -0.25, "HISS": -0.22}, {"member": "cell 4, site 143 (In3)", "r²SCAN": 0.65, "HSE06": 0.57, "DD-PBE0": 0.29, "HISS": 0.17, "HSE06, relaxed": 0.56}, {"member": "cell 4, site 148 (In4)", "r²SCAN": -0.31, "HSE06": -0.4, "DD-PBE0": -0.68, "HSE06, relaxed": -0.43}, {"member": "cell 5, site 125 (In4)", "r²SCAN": 0.24, "HSE06": 0.19, "DD-PBE0": -0.09, "HISS": -0.2, "HSE06, relaxed": 0.17}, {"member": "cell 5, site 153 (In4)", "r²SCAN": 0.92, "HSE06": 0.79, "DD-PBE0": 0.52, "HISS": 0.28, "HSE06, relaxed": 0.75}, {"member": "cell 5, site 174 (In3)", "r²SCAN": 1.01, "HSE06": 1.0, "DD-PBE0": 0.71, "HISS": 0.65, "HSE06, relaxed": 0.93}, {"member": "cell 6, site 176 (In4)", "r²SCAN": 0.34, "HSE06": 0.23, "DD-PBE0": -0.05, "HISS": -0.27, "HSE06, relaxed": 0.22}, {"member": "cell 6, site 78 (In4)", "r²SCAN": -0.05, "HSE06": -0.13, "DD-PBE0": -0.41, "HISS": -0.59, "HSE06, relaxed": -0.15}, {"member": "cell 7, site 129 (In4)", "r²SCAN": 0.04, "HSE06": -0.05, "DD-PBE0": -0.34, "HISS": -0.52, "HSE06, relaxed": -0.08}, {"member": "cell 7, site 78 (In4)", "r²SCAN": 0.55, "HSE06": 0.22, "DD-PBE0": -0.05, "HISS": -0.42, "HSE06, relaxed": 0.2}, {"member": "cell 7, site 91 (In4)", "r²SCAN": 0.04, "HSE06": -0.09, "DD-PBE0": -0.37, "HISS": -0.59, "HSE06, relaxed": -0.14}]}]}